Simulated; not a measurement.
{"formula": "Pt2ZrGe", "space_group": "Cmcm", "property": "band gap", "method": {"name": "HSE06, without phonons or spin–orbit coupling", "program": "dft", "known_error": "In our tests HSE06 closed several narrow gaps, of up to 0.3 eV, and an optical one of 0.75 eV. A zero can also be false where the real crystal has a lower symmetry."}, "values": {"band_gap_eV": 0.0, "band_gap_with_spin_orbit_eV": null}, "structure": {"cell": {"a": 3.872, "b": 9.944, "c": 6.99}, "sites": [["Pt", "8f", 0, 0.1322, 0.0498], ["Zr", "4c", 0, 0.4465, 0.25], ["Ge", "4c", 0, 0.7301, 0.25]], "relaxed_in": "r²SCAN", "starting_structure": "a guess, made by putting other elements into a known structure and scaling its cell"}, "ground_state": {"method": "r²SCAN", "program": "dft", "energy_above_hull_meV_per_atom": 63, "band_gap_eV": 0.0, "band_gap_with_spin_orbit_eV": 0.0, "magnetic_order": "none"}, "notes_on_the_results": {"notes": ["HSE06 with spin–orbit coupling wasn't run, since so plain a metal would have no gap with it either."]}, "run_times": {"this_property": ["HSE06 single point with band energies (8 atoms, 108 k-points, bands at 8 k-points): 26 s on 16 vCPUs (AMD EPYC)."]}}